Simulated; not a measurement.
{"formula": "MnNi2CuN", "space_group": "P4/mmm", "property": "orbital make-up of the electronic states", "method": {"name": "r²SCAN, with Löwdin's projections of the states", "program": "our DFT code", "known_error": "In our tests on 61 crystals, our DFT code and VASP agreed within 0.05 eV on a centre and 1 point on a share nine times in ten, but another choice of orbitals often changes a share by 10 to 60% of itself, and typically moves a centre by 0.1 eV, or by 0.3 for an early metal's d and 0.7 for a metal's p."}, "notes": ["Our DFT code projects the states on free atoms' orbitals, made orthogonal by Löwdin's method, and our own script averages over energy, so counts and shares are approximate.", "A shell's centre is the mean energy of the middle 80% of its filled states, over all its element's atoms, and its marks are the means around their 10% and 90% points. Its count includes its share of the bonds, so a formally empty shell has one too.", "What a shell has below the lowest energy that is counted, as in the 2s bands of N, O and F, is left out, so its count can be short.", "Energies are from the Fermi level, and states are counted down to −12 eV. A shell may have gaps between its marks, so its centre is a mean and needn't be a level. Weight in a distant band can pull a mark far out, and the centre too.", "Densities of states are of both spins, and are converged to about 5%, except beside narrow peaks and in dips. Those at the Fermi level are averaged over about 0.1 eV, so beside a steep edge they take in its tail.", "The rest of the states lies in shells that aren't named, such as most elements' outer s, or in no orbital, as between the atoms. Most metals' empty p shells aren't projected on, so their neighbours' counts and shares take in part of that weight.", "The remaining notes are on the crystal's structure and ground state.", "r²SCAN can give a metal moments that are too large, or that the real one lacks, and can choose the wrong order."], "structure": {"cell": {"a": 3.747, "c": 3.819}, "sites": [["Mn", "1a", 0, 0, 0], ["Ni", "2e", 0, 0.5, 0.5], ["Cu", "1c", 0.5, 0.5, 0], ["N", "1b", 0, 0, 0.5]], "relaxed_in": "r²SCAN", "starting_structure": "a calculated one from the Alexandria database"}, "values": {"filled_shells": {"Mn 3d": {"electrons_per_atom": 5.5, "centre_eV": -3.17, "lower_mark_eV": -5.9, "upper_mark_eV": -1.2}, "Ni 3d": {"electrons_per_atom": 8.8, "centre_eV": -1.89, "lower_mark_eV": -4.3, "upper_mark_eV": -0.6}, "Cu 3d": {"electrons_per_atom": 9.8, "centre_eV": -2.73, "lower_mark_eV": -3.7, "upper_mark_eV": -1.4}, "N 2p": {"electrons_per_atom": 4.4, "centre_eV": -6.62, "lower_mark_eV": -8.2, "upper_mark_eV": -2.6}}, "states_at_the_fermi_level_per_eV_per_atom": 0.37, "mean_states_per_eV_per_atom_in_ranges_from_the_fermi_level": {"−1.5 to 0 eV": 1.38, "−0.3 to 0 eV": 0.63, "0 to 0.3 eV": 0.3, "0 to 1.5 eV": 0.42}, "shares_at_the_fermi_level_percent": {"Ni 3d": 65, "N 2p": 8, "Mn 3d": 8, "Cu 3d": 3, "the rest": 16}, "states_at_the_fermi_level_per_eV_per_atom_of_its_element": {"Mn 3d": 0.14, "Ni 3d": 0.6, "Cu 3d": 0.054, "N 2p": 0.15}}, "ground_state": {"method": "r²SCAN", "program": "our DFT code", "energy_above_hull_meV_per_atom": 56, "magnetic_order": "antiferromagnetic"}, "notes_on_the_results": {"notes": ["Within 1.5 eV of the Fermi level the density of states, per eV and atom and averaged over about 0.1 eV, is highest (2.57) at the lower end of that range. Within 1.5 eV of the Fermi level it is lowest (0.22) at +0.65 eV."]}, "run_times": {"this_property": ["Our DFT code, r²SCAN single point with density of states (10 atoms, 441 k-points, 2,873-point k-mesh for the density of states, spin-polarised): 24 s on 16 vCPUs (AMD EPYC)."]}}